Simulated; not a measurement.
{"formula": "Ag4Au5", "space_group": "I4/mmm", "property": "electric field gradients and quadrupole couplings", "method": {"name": "r²SCAN", "program": "dft", "known_error": "These runs use's own PAW data, which differ from the ground state's."}, "notes": ["The gradients are for atoms at rest. Vzz is the tensor's principal value of largest size. A coupling is the size of eQVzz/h, for the isotope's tabulated quadrupole moment Q (Stone, IAEA, INDC(NDS)-0833, 2021). A site's number counts its element's sites in the structure's order.", "Spin–orbit coupling is left out, which can move the gradients at and beside Au. In our tests it moved some heavy elements' by next to nothing, and Bi's in Bi₂Se₃ by over half."], "caution": "Some of these results are doubtful; see the notes after them.", "values": {"sites": {"Ag": {"Vzz_1e21_V_per_m2": 1.34, "asymmetry": 0.67}, "Au1": {"Vzz_1e21_V_per_m2": 7.66, "asymmetry": 0.0, "Vzz_axis": "along c", "isotope": "197Au", "quadrupole_coupling_size_MHz": 101, "highest_NQR_line_MHz": 50.6}, "Au2": {"Vzz_1e21_V_per_m2": -4.36, "asymmetry": 0.72, "Vzz_axis": "at right angles to c (towards a neighbouring Au)", "isotope": "197Au", "quadrupole_coupling_size_MHz": 57.7, "highest_NQR_line_MHz": 31.2}}}, "structure": {"cell": {"a": 8.682, "c": 4.154}, "sites": [["Ag", "8h", 0.3335, 0.3335, 0], ["Au", "2a", 0, 0, 0], ["Au", "8i", 0.3322, 0, 0]], "relaxed_in": "r²SCAN", "starting_structure": "a calculated one from the Alexandria database"}, "ground_state": {"method": "r²SCAN", "program": "dft", "energy_above_hull_meV_per_atom": 2, "magnetic_order": "none"}, "notes_on_the_results": {"notes": ["By Löwdin's projections in the DFT code, Au1's d orbitals hold 9.79 electrons, and dxy + dx²−y² − (dxz + dyz)/2 − dz² is −0.02, with z along the axis of Vzz; Au2's d orbitals hold 9.79 electrons, and dxy + dx²−y² − (dxz + dyz)/2 − dz² is +0.01, with z along the axis of Vzz. These counts move charge from anions to cations, so they compare only between sites with like neighbours, and to about 0.03 electron. A positive imbalance makes Vzz more positive, but uneven p orbitals, which aren't counted, often outweigh it.", "The gradient at Au1 and Au2 is less sure than the known error says. Those of linear gold(I) were 11 to 38% too small, and those of square-planar gold(III) up to 1.9 mm/s off, most of all where the measured one is near zero.", "At Ag, a coarser mesh of k-points may change the gradient by up to a quarter, or by 0.04 × 10²¹ V/m² where it is small."]}, "run_times": {"this_property": ["r²SCAN single point with electric field gradients (9 atoms, 2,560 k-points): 46 s on 4 vCPUs (Intel Xeon).", "r²SCAN single point with electric field gradients on a coarser k-mesh as a check (9 atoms, 1,215 k-points): 54 s on 4 vCPUs (Intel Xeon).", "r²SCAN single point (9 atoms, 648 k-points): 40 s on 4 vCPUs (Intel Xeon).", "Together these used 9.3 vCPU-minutes."]}}